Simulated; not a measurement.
{"series": "Ir(acac)3* → Ir(acac)2* + acac* (acac is acetylacetonate, C5H7O2) on Ir(211)", "what_changes": "the layer that covers the face", "about": "These values are gathered from the members' own records, and the series may have further members that aren't given here. A pair of members is compared in the methods that have both. The methods disagree on it if two put it in opposite orders, each by more than any stated margin, and it's otherwise too close to tell if one is within that margin. Signs are counted likewise. A percentage is null where the mean size is within the margin. Agreement between methods doesn't show that they're right.", "quantities": [{"quantity": "the top above the free molecule, in eV", "methods_and_checks": ["Plane-wave PAW DFT. rev-vdW-DF2 made the structures and vibrations, from starts that learned potentials proposed, and r²SCAN+rVV10, optB88-vdW and RPBE are single points on those structures. optB88-vdW is close kin to rev-vdW-DF2, so their agreement shows little. RPBE has no dispersion, so it binds large fragments too weakly, to the slab and to each other. A star marks what is adsorbed. Energies are electronic, with no zero-point energy unless they say so. PET-MAD ran with D3 dispersion. A covered cell keeps its whole layer, and no barrier to getting through that is counted. Against 15 barriers of small molecules on Ru, Rh, Ir and NiAl, derived from measurements (three are those of functionals that match molecular beams, one of them RPBE), the mean absolute error was 0.41 eV (46% of the mean size) in rev-vdW-DF2, 0.50 (55%) in r²SCAN+rVV10, 0.35 (39%) in optB88-vdW and 0.16 (18%) in RPBE. On average rev-vdW-DF2 put the 7 from the gas 0.56 eV (77%) too low, the 5 splittings on the surface 0.29 eV (31%) too low and the 3 recombinations 0.28 eV (22%) too high. In rev-vdW-DF2, 29 differences between them of over 0.2 eV (0.87 on average) were 58% off, and 86% had the right sign. So rev-vdW-DF2 missed our pass mark (0.2 eV and 25%, with differences under 50% off and 85% right in sign). RPBE met it. Trends between faces are barely tested. No measured case had a halogen, a precursor or a large ligand, or was on Mo or a silicide. That check is of clean faces. Among spectators only two values were checked, water's binding among O on Ru and CO's barrier to burning among O on Rh (with 0.44 of a layer, against the measured 0.5), and the mean absolute error was 0.18 eV (20% of the mean size) in rev-vdW-DF2, 0.33 (37%) in r²SCAN+rVV10, 0.18 (21%) in optB88-vdW and 0.27 (30%) in RPBE. These are too few for a pass."], "members": [{"member": "none", "note": "The reactants are still whole on both sides of this saddle, so it only changes how they're bound.", "rev-vdW-DF2": -2.01, "r²SCAN+rVV10": -2.77, "optB88-vdW": -2.12, "RPBE": 1.17}, {"member": "acac*, 2 in the cell, or 1.1 a nm² (acac is acetylacetonate, C5H7O2)", "note": "The reactants are still whole on both sides of this saddle, so it only changes how they're bound. Its own record lists doubts.", "rev-vdW-DF2": -1.42, "r²SCAN+rVV10": -2.12, "optB88-vdW": -1.75, "RPBE": 2.3}, {"member": "B*, 4 in the cell, or 2.2 a nm²", "note": "The reactants are still whole on both sides of this saddle, so it only changes how they're bound.", "rev-vdW-DF2": -2.32, "r²SCAN+rVV10": -2.95, "optB88-vdW": -2.35, "RPBE": 1.07}, {"member": "Si*, 4 in the cell, or 2.2 a nm²", "note": "The reactants are still whole on both sides of this saddle, so it only changes how they're bound.", "rev-vdW-DF2": -1.97, "r²SCAN+rVV10": -2.72, "optB88-vdW": -2.01, "RPBE": 1.44}, {"member": "Al*, 8 in the cell, or 4.4 a nm²", "note": "The reactants are still whole on both sides of this saddle, so it only changes how they're bound. ", "rev-vdW-DF2": -1.96, "r²SCAN+rVV10": -2.46, "optB88-vdW": -2.15, "RPBE": 1.03}, {"member": "CH3*, 10 in the cell, or 5.5 a nm²", "rev-vdW-DF2": 1.38, "r²SCAN+rVV10": 0.82, "optB88-vdW": 1.18, "RPBE": 6.04}, {"member": "H*, 10 in the cell, or 5.5 a nm²", "note": "Its own record lists doubts.", "rev-vdW-DF2": -0.74, "r²SCAN+rVV10": -1.45, "optB88-vdW": -0.8, "RPBE": 2.64}, {"member": "NH*, 10 in the cell, or 5.5 a nm²", "note": "Its own record lists doubts. ", "rev-vdW-DF2": 0.67, "r²SCAN+rVV10": 0.12, "optB88-vdW": 0.38, "RPBE": 4.12}, {"member": "O*, 10 in the cell, or 5.5 a nm²", "note": "The reactants are still whole on both sides of this saddle, so it only changes how they're bound. Its own record lists doubts. ", "rev-vdW-DF2": -0.76, "r²SCAN+rVV10": -1.37, "optB88-vdW": -0.98, "RPBE": 3.03}], "agreement": {"margin": 0.05, "all methods but RPBE": {"on_each_member's_sign": {"agree": 9, "disagree": 0}, "on_each_pair's_order": {"agree": 32, "disagree": 2, "too_close_to_tell": 2}}, "all methods": {"on_each_member's_sign": {"agree": 2, "disagree": 7}, "on_each_pair's_order": {"agree": 31, "disagree": 3, "too_close_to_tell": 2}}, "r²SCAN+rVV10 against rev-vdW-DF2": {"on_each_member's_sign": {"agree": 9, "disagree": 0}, "on_each_pair's_order": {"agree": 32, "disagree": 0, "too_close_to_tell": 4}, "mean_difference": -0.641, "mean_absolute_difference_as_percent_of_the_mean_size": 43.6, "mean_absolute_difference_in_changes_between_members_as_percent_of_their_mean_size": 7.7}, "optB88-vdW against rev-vdW-DF2": {"on_each_member's_sign": {"agree": 9, "disagree": 0}, "on_each_pair's_order": {"agree": 32, "disagree": 0, "too_close_to_tell": 4}, "mean_difference": -0.163, "mean_absolute_difference_as_percent_of_the_mean_size": 11.1, "mean_absolute_difference_in_changes_between_members_as_percent_of_their_mean_size": 8.9}, "RPBE against rev-vdW-DF2": {"on_each_member's_sign": {"agree": 2, "disagree": 7}, "on_each_pair's_order": {"agree": 31, "disagree": 0, "too_close_to_tell": 5}, "mean_difference": 3.55, "mean_absolute_difference_as_percent_of_the_mean_size": 241.6, "mean_absolute_difference_in_changes_between_members_as_percent_of_their_mean_size": 34.9}}}]}